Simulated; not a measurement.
{"formula": "K3TaTeSe3", "space_group": "R3m", "property": "band gap", "method": {"name": "HSE06, without phonons or spin–orbit coupling, but for the values that name the coupling", "program": "dft", "known_error": "In our tests on 150 semiconductors to which it gave 1 to 4 eV, HSE06 missed the measured gap by 0.3 eV on average, and was up to about 1 eV too narrow in ionic ones."}, "notes": ["The change that spin–orbit coupling makes to the gap is from HSE06 made self-consistent with it.", "In our tests on 16 gaps under 4 eV, HSE06 with the coupling was 0.2 eV narrower than measured on average, and it can be 1 eV narrower in an ionic crystal.", "Coordinates of k are in the reciprocal axes of the conventional cell."], "structure": {"cell": {"a": 10.882, "c": 7.75}, "sites": [["K", "9b", 0.1498, 0.8502, 0], ["Ta", "3a", 0, 0, 0.6227], ["Te", "3a", 0, 0, 0.2773], ["Se", "9b", 0.2146, 0.7854, 0.3972]], "relaxed_in": "r²SCAN+rVV10", "starting_structure": "a calculated one from the Open Quantum Materials Database"}, "values": {"band_gap_eV": 2.74, "gap_type": "direct", "valence_top_at": "zone-boundary point k = (0, 1, 0.5)", "conduction_bottom_at": "zone-boundary point k = (0, 1, 0.5)", "least_direct_gap_eV": 2.74, "band_gap_with_spin_orbit_eV": 2.56, "least_direct_gap_with_spin_orbit_eV": 2.56}, "ground_state": {"method": "r²SCAN+rVV10", "program": "dft", "energy_above_hull_meV_per_atom": 3, "band_gap_eV": 2.23, "band_gap_with_spin_orbit_eV": 2.08, "magnetic_order": "none"}, "run_times": {"this_property": ["HSE06 single point with band energies, 2 runs (8 atoms): 21 s (3×3×3 k-mesh, bands at 1 k-point) and 43 s (54 k-points, bands at 3 k-points) on 16 vCPUs (Intel Xeon).", "HSE06+SOC single point with band energies (8 atoms, 3×3×3 k-mesh, bands at 1 k-point): 50 s on 16 vCPUs (AMD EPYC).", "Together these used 30 vCPU-minutes."]}}